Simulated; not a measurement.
{"formula": "Sr7CaMn3Ti5O24", "space_group": "Cm", "property": "electric field gradients and quadrupole couplings", "method": {"name": "r²SCAN+U (U = 1.7 eV on Mn and 1.4 eV on Ti)", "program": "dft", "known_error": "In our tests on 74 crystals, none a known magnet or with a U, 83 quadrupole couplings lay typically 10% from the measured ones, but small ones can be far off, and in four salts with nearly degenerate d orbitals Fe's Mössbauer splittings were mostly 1.6 to 3 times too large."}, "notes": ["The gradients are for atoms at rest. Vzz is the tensor's principal value of largest size. A coupling is the size of eQVzz/h, for the isotope's tabulated quadrupole moment Q (Stone, IAEA, INDC(NDS)-0833, 2021). A site's number counts its element's sites in the structure's order.", "The gradients are those of the magnetic state, whose order, uneven filling of the orbitals or slight distortion can give a site a gradient or an asymmetry that the structure's symmetry forbids. Where it makes a site's atoms differ, the largest is given. An NQR line leaves out the hyperfine field of that order, which would split it.", "The remaining notes are on the crystal's structure and ground state.", "In our tests on oxides, the gap in r²SCAN with a U missed measured ones by 0.5 eV on average, and was about as often too wide as too narrow.", "r²SCAN+U can choose the wrong magnetic order, or give one to a crystal that really has none."], "caution": "Some of these results are doubtful; see the notes after them.", "values": {"sites": {"Sr1": {"Vzz_1e21_V_per_m2": 0.98, "asymmetry": 0.52, "isotope": "87Sr", "quadrupole_coupling_size_MHz": 7.19, "highest_NQR_line_MHz": 1.17}, "Sr2": {"Vzz_1e21_V_per_m2": 1.64, "asymmetry": 0.13, "isotope": "87Sr", "quadrupole_coupling_size_MHz": 12.1, "highest_NQR_line_MHz": 2.01}, "Sr3": {"Vzz_1e21_V_per_m2": 0.64, "asymmetry": 0.21, "isotope": "87Sr", "quadrupole_coupling_size_MHz": 4.75, "highest_NQR_line_MHz": 0.789}, "Sr4": {"Vzz_1e21_V_per_m2": -1.21, "asymmetry": 0.57, "isotope": "87Sr", "quadrupole_coupling_size_MHz": 8.94, "highest_NQR_line_MHz": 1.45}, "Sr5": {"Vzz_1e21_V_per_m2": -1.19, "asymmetry": 0.8, "isotope": "87Sr", "quadrupole_coupling_size_MHz": 8.78, "highest_NQR_line_MHz": 1.38}, "Ca": {"Vzz_1e21_V_per_m2": 0.92, "asymmetry": 0.49, "isotope": "43Ca", "quadrupole_coupling_size_MHz": 0.904, "highest_NQR_line_MHz": 0.189}, "Mn1": {"Vzz_1e21_V_per_m2": -3.96, "asymmetry": 0.05, "Vzz_axis": "along c (towards a neighbouring O)", "isotope": "55Mn", "quadrupole_coupling_size_MHz": 31.6, "highest_NQR_line_MHz": 9.47}, "Mn2": {"Vzz_1e21_V_per_m2": 4.03, "asymmetry": 0.34, "Vzz_axis": "towards a neighbouring O", "isotope": "55Mn", "quadrupole_coupling_size_MHz": 32.1, "highest_NQR_line_MHz": 9.44}, "Ti1": {"Vzz_1e21_V_per_m2": 3.88, "asymmetry": 0.13, "isotope": "49Ti", "quadrupole_coupling_size_MHz": 23.2, "highest_NQR_line_MHz": 4.96}, "Ti2": {"Vzz_1e21_V_per_m2": -4.06, "asymmetry": 0.02, "isotope": "49Ti", "quadrupole_coupling_size_MHz": 24.3, "highest_NQR_line_MHz": 5.2}, "Ti3": {"Vzz_1e21_V_per_m2": 0.67, "asymmetry": 0.09, "isotope": "49Ti", "quadrupole_coupling_size_MHz": 3.98, "highest_NQR_line_MHz": 0.852}, "Ti4": {"Vzz_1e21_V_per_m2": 3.54, "asymmetry": 0.17, "isotope": "49Ti", "quadrupole_coupling_size_MHz": 21.1, "highest_NQR_line_MHz": 4.51}, "O1": {"Vzz_1e21_V_per_m2": 7.77, "asymmetry": 0.05, "isotope": "17O", "quadrupole_coupling_size_MHz": 4.81, "highest_NQR_line_MHz": 1.44}, "O2": {"Vzz_1e21_V_per_m2": 7.58, "asymmetry": 0.01, "isotope": "17O", "quadrupole_coupling_size_MHz": 4.69, "highest_NQR_line_MHz": 1.41}, "O3": {"Vzz_1e21_V_per_m2": 1.53, "asymmetry": 0.23, "isotope": "17O", "quadrupole_coupling_size_MHz": 0.948, "highest_NQR_line_MHz": 0.282}, "O4": {"Vzz_1e21_V_per_m2": 1.85, "asymmetry": 0.22, "isotope": "17O", "quadrupole_coupling_size_MHz": 1.14, "highest_NQR_line_MHz": 0.339}, "O5": {"Vzz_1e21_V_per_m2": 7.67, "asymmetry": 0.15, "isotope": "17O", "quadrupole_coupling_size_MHz": 4.75, "highest_NQR_line_MHz": 1.42}, "O6": {"Vzz_1e21_V_per_m2": 1.75, "asymmetry": 0.13, "isotope": "17O", "quadrupole_coupling_size_MHz": 1.09, "highest_NQR_line_MHz": 0.325}, "O7": {"Vzz_1e21_V_per_m2": 12.8, "asymmetry": 0.03, "isotope": "17O", "quadrupole_coupling_size_MHz": 7.94, "highest_NQR_line_MHz": 2.38}, "O8": {"Vzz_1e21_V_per_m2": 1.72, "asymmetry": 0.56, "isotope": "17O", "quadrupole_coupling_size_MHz": 1.07, "highest_NQR_line_MHz": 0.304}, "O9": {"Vzz_1e21_V_per_m2": 1.77, "asymmetry": 0.39, "isotope": "17O", "quadrupole_coupling_size_MHz": 1.1, "highest_NQR_line_MHz": 0.32}, "O10": {"Vzz_1e21_V_per_m2": 1.53, "asymmetry": 0.73, "isotope": "17O", "quadrupole_coupling_size_MHz": 0.947, "highest_NQR_line_MHz": 0.262}, "O11": {"Vzz_1e21_V_per_m2": 7.67, "asymmetry": 0.1, "isotope": "17O", "quadrupole_coupling_size_MHz": 4.75, "highest_NQR_line_MHz": 1.42}, "O12": {"Vzz_1e21_V_per_m2": 12.6, "asymmetry": 0.08, "isotope": "17O", "quadrupole_coupling_size_MHz": 7.82, "highest_NQR_line_MHz": 2.34}, "O13": {"Vzz_1e21_V_per_m2": 7.39, "asymmetry": 0.13, "isotope": "17O", "quadrupole_coupling_size_MHz": 4.57, "highest_NQR_line_MHz": 1.37}, "O14": {"Vzz_1e21_V_per_m2": 7.88, "asymmetry": 0.1, "isotope": "17O", "quadrupole_coupling_size_MHz": 4.88, "highest_NQR_line_MHz": 1.46}}}, "structure": {"cell": {"a": 10.941, "b": 10.918, "c": 7.707, "beta": 90.02}, "sites": [["Sr", "2a", 0, 0, 0], ["Sr", "2a", -0.0009, 0, 0.4917], ["Sr", "2a", 0.4951, 0, 0.4925], ["Sr", "4b", 0.2473, 0.2485, -0.0001], ["Sr", "4b", 0.2464, 0.2488, 0.4918], ["Ca", "2a", 0.4921, 0, 0.0075], ["Mn", "2a", 0.2475, 0, 0.2455], ["Mn", "4b", 0.4969, 0.2492, 0.2454], ["Ti", "2a", 0.2476, 0, 0.7474], ["Ti", "2a", 0.7456, 0, 0.2455], ["Ti", "2a", 0.7456, 0, 0.747], ["Ti", "4b", 0.497, 0.2489, 0.7476], ["O", "2a", 0.2579, 0, 0.4901], ["O", "2a", 0.2378, 0, 1.001], ["O", "2a", 0.7238, 0, 0.9967], ["O", "2a", 0.7628, 0, 0.4934], ["O", "4b", 0.1196, 0.3731, 0.2622], ["O", "4b", 0.1226, 0.3741, 0.7265], ["O", "4b", 0.1231, 0.125, 0.2562], ["O", "4b", 0.1231, 0.1251, 0.7368], ["O", "4b", 0.3725, 0.3747, 0.7638], ["O", "4b", 0.3738, 0.1233, 0.7583], ["O", "4b", 0.3738, 0.3727, 0.2273], ["O", "4b", 0.3748, 0.1223, 0.2289], ["O", "4b", 0.511, 0.2437, 1.0004], ["O", "4b", 0.4829, 0.253, 0.4901]], "relaxed_in": "r²SCAN+U (U = 1.7 eV on Mn and 1.4 eV on Ti)", "starting_structure": "a calculated one from the Materials Project"}, "ground_state": {"method": "r²SCAN+U", "program": "dft", "energy_above_hull_meV_per_atom": 18, "magnetic_order": "antiferromagnetic"}, "notes_on_the_results": {"notes": ["By Löwdin's projections, Mn1's d orbitals hold 4.97 electrons, and dxy + dx²−y² − (dxz + dyz)/2 − dz² is −0.03, with z along the axis of Vzz; Mn2's d orbitals hold 4.97 electrons, and dxy + dx²−y² − (dxz + dyz)/2 − dz² is +0.04, with z along the axis of Vzz. These counts move charge from anions to cations, so they compare only between sites with like neighbours, and to about 0.03 electron. A positive imbalance makes Vzz more positive, but uneven p orbitals, which aren't counted, often outweigh it.", "Where the asymmetry is near 1, Vzz's sign and axis say little."]}, "run_times": {"this_property": ["r²SCAN+U single point with electric field gradients (80 atoms, 48 k-points, spin-polarised): 3.6 min on 16 vCPUs (AMD EPYC).", "r²SCAN+U single point (80 atoms, 48 k-points, spin-polarised): 5.1 min on 16 vCPUs (AMD EPYC).", "Together these used 2.3 vCPU-hours."]}}